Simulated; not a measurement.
{"material": "amorphous SiO₂/largely crystalline HfO₂ with an oxide layer of 50% Sc and 50% Y", "family": "dipole layers between amorphous silica and largely crystalline hafnia", "design": {"dopant": "Y", "codopant": "Sc", "share": 50}, "added_cations_1e14_per_cm2": {"Sc": 3.63, "Y": 3.63}, "method": "Learned potentials made this structure. NEP89 quenched the two films, and PET-MAD relaxed them, and then, with every mass set to 25 u, melted the middle of the stack at 5000 K, held it at 3200 K for 4.5 ps, cooled it to 1400 K in 9 ps and then to 100 K, and relaxed it. r²SCAN at 500 eV (PAW, Γ point, dipole correction) then relaxed it for up to 12 steps, towards 0.12 eV/Å. Atoms tagged 0 stayed where the potentials put them, and those tagged 2 moved as one body. The undoped stacks' and crystalline oxides' values were calculated beforehand in the DFT code, with the same PAW files. A threshold shift is the vacuum step of a blank, which is the same stack with a layer of HfO₂, less this stack's.", "check_against_measurements": "This method missed its check: for six elements, differences between mean shifts were 0.32 V off, where 0.25 was allowed and predicting no change gives 0.44. That supports a large change's direction, and not its size. The other quantities are unchecked. Measured with Sc alone, in other stacks: −0.05 V for a whole film of its oxide, with fixed charge taken out (Adachi et al., ECS Transactions 11(4), 157, 2007). Measured with Y alone, in other stacks: −0.14 V for 0.1 nm of its oxide, and −0.22 V for 0.7 nm (Zheng et al., IEEE Transactions on Electron Devices, 2022).", "limits": "There is no silicon channel, gate metal or fixed charge, and the layer was put at the interface by hand. The potentials have no explicit long-range electrostatics. PET-MAD's energies favour large dipoles more than r²SCAN's do, so it probably exaggerates differences between layers. The slab's free faces can set its gap. The melt's height is fixed by an assumed volume for each oxide, which the added thickness mostly repeats.", "note": "This is one small glass. Its step scatters from glass to glass by 0.6 to 1.2 V, depending on the layer, so only the mean of many is a prediction. A state's shares are as the DFT code divides it among the atoms, and another division would give other shares.", "zero_of_the_shifts": "The blank only adds HfO₂ to HfO₂, which should shift nothing, yet its vacuum step lies 0.26 ± 0.05 V from that of the stack with no layer, for an unknown cause. So the zero of these shifts is unsure by about that much, and those from the blank were mostly more negative than the measured ones.", "threshold_shift_of_all_cells_V": {"mean": -0.287, "standard_error": 0.081, "cells": 128, "mean_from_the_stack_with_no_layer": -0.023}, "r2SCAN": {"vacuum_step_hafnia_less_silica_eV": -1.392, "slab_gap_eV": 4.514, "highest_filled_state_shares": {"O": 0.96, "Si": 0.03, "Hf": 0.01, "Sc": 0.01, "Y": 0.01}, "lowest_empty_state_shares": {"O": 0.41, "Si": 0.0, "Hf": 0.59, "Sc": 0.0, "Y": 0.0}, "threshold_shift_V": 0.476, "largest_force_left_eV_per_angstrom": 0.217, "dopants": {"Sc": {"effective_coordination_number": 4.45, "oxygen_bond_angstrom": 2.044, "share_of_its_oxygens_on_Si": 0.41, "share_of_its_oxygens_on_Hf": 0.53}, "Y": {"effective_coordination_number": 5.74, "oxygen_bond_angstrom": 2.282, "share_of_its_oxygens_on_Si": 0.35, "share_of_its_oxygens_on_Hf": 0.7}}, "Si_O_Si_bridges": 44, "oxygens_on_one_Si": 9, "O_O_bonds": 0}, "structure_from_the_learned_potentials": {"cell_angstrom": [10.5, 10.5, 29.0], "elements": "O O O O O O O O O O Si O O Si O Si O Si Si Si O O Si O Si Si O O O O O O O O O Si Si Si Si O O O O Si Si Si Si O O O O O O Si O Si Si Si O Si Si O O O Si O O O O O O O O O Hf O O Hf O O O O Hf Hf O Hf Hf O O O O O O O Hf Hf Hf O O O Hf O O O O Hf O O O O O Hf Hf O O O O Hf O O O Hf Hf O O Hf Hf O O O Hf O Hf O O Hf Hf O Hf O Hf O O O O Sc O O O Sc O Y Sc O O O Y Sc O O O Y O Y", "tags": "11111101011001100110110011000111111010000000110010101101010001010100000021221212222211112112111112211221111222121222221121212211222221111121221111111111111111111111", "positions_angstrom": [[2.133, 4.837, 12.028], [5.422, 8.024, 14.647], [9.875, 10.305, 11.091], [1.625, 0.53, 9.9], [10.106, 4.664, 11.195], [8.45, 6.475, 13.761], [4.453, 9.65, 6.963], [0.998, 0.01, 13.238], [8.537, 1.467, 6.514], [8.743, 6.857, 11.18], [3.464, 4.485, 11.212], [7.376, 3.233, 5.201], [0.946, 4.693, 7.203], [5.511, 3.615, 13.322], [5.545, 0.253, 10.843], [6.876, 3.673, 9.124], [5.668, 2.308, 6.726], [4.995, 0.813, 12.283], [1.982, 2.084, 10.369], [7.638, 4.477, 6.242], [7.604, 4.664, 10.196], [6.981, 2.111, 9.59], [7.037, 1.801, 5.986], [3.736, 7.984, 9.022], [1.901, 1.378, 13.025], [0.11, 10.367, 9.671], [4.227, 7.091, 6.615], [0.634, 2.072, 6.794], [2.06, 8.692, 7.096], [9.704, 8.751, 13.149], [8.968, 3.154, 15.464], [3.646, 5.537, 10.01], [5.338, 10.377, 13.529], [1.199, 2.212, 11.812], [6.639, 5.115, 16.2], [10.15, 5.696, 7.226], [9.369, 7.26, 12.675], [1.544, 3.213, 7.532], [5.978, 0.838, 9.373], [6.539, 0.26, 5.609], [0.088, 8.867, 8.928], [5.784, 6.479, 8.591], [7.687, 3.846, 7.74], [4.573, 2.698, 7.852], [6.407, 9.268, 14.092], [4.636, 6.82, 9.723], [0.469, 8.68, 7.346], [9.09, 5.178, 6.101], [5.291, 7.249, 11.084], [5.279, 3.87, 8.766], [3.36, 0.954, 12.448], [10.352, 9.984, 6.57], [3.374, 2.926, 10.71], [9.914, 10.276, 12.707], [9.738, 0.863, 8.701], [0.602, 5.012, 12.478], [5.798, 6.813, 6.984], [9.033, 5.494, 10.276], [4.536, 1.378, 8.808], [9.944, 0.983, 7.1], [3.575, 8.362, 7.432], [7.152, 8.598, 12.855], [6.461, 5.6, 6.155], [0.338, 4.377, 13.931], [6.073, 9.755, 6.826], [6.882, 4.449, 13.569], [9.519, 5.755, 8.72], [6.605, 8.215, 6.674], [3.15, 3.108, 7.191], [6.627, 10.364, 8.241], [1.504, 2.949, 9.12], [10.481, 7.232, 6.829], [4.711, 1.088, 21.982], [3.059, 0.204, 16.379], [1.209, 7.809, 23.371], [1.206, 9.063, 21.788], [6.463, 7.715, 19.858], [6.457, 5.225, 22.271], [2.888, 6.343, 16.238], [1.211, 6.338, 21.984], [6.457, 3.85, 23.741], [8.205, 9.065, 21.788], [9.958, 5.226, 22.271], [4.71, 2.558, 23.373], [4.582, 7.426, 17.964], [1.221, 3.499, 19.608], [10.113, 0.764, 18.343], [8.335, 4.777, 18.198], [8.208, 6.341, 21.981], [8.218, 10.425, 18.218], [6.574, 2.402, 19.555], [1.212, 3.812, 21.791], [9.964, 7.634, 19.92], [6.424, 10.215, 20.118], [2.936, 6.119, 18.303], [1.194, 8.683, 19.692], [2.973, 0.842, 18.334], [2.96, 1.41, 23.799], [2.958, 3.851, 23.75], [9.929, 5.77, 16.228], [8.175, 3.643, 19.762], [9.954, 1.411, 23.798], [2.96, 6.662, 23.799], [10.028, 4.918, 20.135], [9.804, 2.416, 19.479], [8.29, 4.965, 15.136], [1.217, 4.729, 18.022], [6.458, 9.102, 23.747], [8.209, 1.093, 21.973], [4.708, 6.34, 21.98], [2.995, 10.155, 20.064], [9.956, 10.475, 22.272], [4.647, 3.503, 19.679], [6.457, 6.659, 23.798], [9.958, 6.661, 23.797], [4.714, 9.064, 21.786], [4.706, 3.813, 21.79], [2.958, 10.476, 22.271], [2.917, 7.585, 19.814], [2.925, 2.363, 19.881], [1.207, 1.088, 21.988], [4.726, 8.728, 19.691], [4.71, 7.809, 23.371], [10.005, 10.169, 20.114], [2.959, 9.102, 23.74], [8.208, 2.559, 23.367], [6.349, 0.844, 18.27], [6.406, 4.88, 20.132], [8.208, 3.817, 21.785], [6.463, 1.408, 23.796], [8.208, 7.81, 23.372], [9.957, 3.853, 23.743], [6.461, 10.473, 22.271], [2.943, 4.889, 20.069], [4.592, 2.125, 18.008], [9.88, 6.165, 18.397], [8.191, 8.813, 19.638], [10.099, 0.84, 16.267], [1.208, 2.561, 23.375], [4.713, 3.362, 14.693], [2.959, 5.223, 22.276], [9.953, 9.102, 23.744], [1.114, 7.306, 17.935], [6.826, 1.948, 16.64], [4.799, 10.003, 18.081], [5.442, 3.442, 16.47], [1.206, 10.016, 18.152], [4.588, 4.712, 18.047], [5.722, 2.247, 12.497], [8.295, 1.124, 15.303], [0.375, 6.616, 12.743], [6.244, 6.669, 12.835], [1.115, 6.904, 15.761], [1.795, 1.955, 14.532], [8.324, 7.467, 18.059], [1.303, 2.098, 17.921], [6.486, 6.173, 18.219], [1.339, 0.033, 15.49], [7.196, 9.955, 15.311], [4.7, 4.649, 12.295], [1.796, 8.637, 15.288], [3.916, 8.564, 16.112], [8.989, 0.816, 13.464], [0.57, 3.329, 15.829]]}, "structure_after_r2SCAN": {"cell_angstrom": [10.5, 10.5, 29.0], "elements": "O O O O O O O O O O Si O O Si O Si O Si Si Si O O Si O Si Si O O O O O O O O O Si Si Si Si O O O O Si Si Si Si O O O O O O Si O Si Si Si O Si Si O O O Si O O O O O O O O O Hf O O Hf O O O O Hf Hf O Hf Hf O O O O O O O Hf Hf Hf O O O Hf O O O O Hf O O O O O Hf Hf O O O O Hf O O O Hf Hf O O Hf Hf O O O Hf O Hf O O Hf Hf O Hf O Hf O O O O Sc O O O Sc O Y Sc O O O Y Sc O O O Y O Y", "tags": "11111101011001100110110011000111111010000000110010101101010001010100000021221212222211112112111112211221111222121222221121212211222221111121221111111111111111111111", "positions_angstrom": [[2.13, 4.934, 11.869], [5.473, 7.597, 14.332], [9.841, 10.126, 11.025], [1.606, 0.501, 9.871], [10.116, 4.574, 11.146], [8.376, 6.148, 13.793], [4.453, 9.65, 6.963], [1.019, -0.192, 13.066], [8.537, 1.467, 6.514], [8.709, 6.753, 11.2], [3.446, 4.437, 11.1], [7.376, 3.233, 5.201], [0.946, 4.693, 7.203], [5.476, 3.318, 13.134], [5.559, 0.028, 10.71], [6.876, 3.673, 9.124], [5.668, 2.308, 6.726], [5.034, 0.508, 12.168], [1.968, 2.041, 10.348], [7.638, 4.477, 6.242], [7.59, 4.652, 10.21], [6.966, 2.115, 9.614], [7.037, 1.801, 5.986], [3.736, 7.984, 9.022], [1.977, 1.147, 12.966], [0.098, 10.342, 9.644], [4.227, 7.091, 6.615], [0.634, 2.072, 6.794], [2.06, 8.692, 7.096], [9.76, 8.638, 13.255], [9.004, 2.78, 15.173], [3.646, 5.486, 9.901], [5.513, 9.975, 13.279], [1.277, 2.109, 11.84], [6.474, 4.602, 15.974], [10.15, 5.696, 7.226], [9.087, 7.239, 12.777], [1.544, 3.213, 7.532], [5.978, 0.838, 9.373], [6.539, 0.26, 5.609], [0.088, 8.867, 8.928], [5.784, 6.479, 8.591], [7.687, 3.846, 7.74], [4.573, 2.698, 7.852], [6.493, 8.848, 13.935], [4.614, 6.797, 9.696], [0.469, 8.68, 7.346], [9.09, 5.178, 6.101], [5.231, 7.16, 11.098], [5.279, 3.87, 8.766], [3.413, 0.657, 12.375], [10.352, 9.984, 6.57], [3.362, 2.86, 10.687], [9.918, 10.107, 12.624], [9.738, 0.863, 8.701], [0.61, 4.963, 12.407], [5.798, 6.813, 6.984], [9.043, 5.452, 10.266], [4.536, 1.378, 8.808], [9.944, 0.983, 7.1], [3.575, 8.362, 7.432], [7.431, 8.159, 12.79], [6.461, 5.6, 6.155], [0.652, 4.27, 13.875], [6.073, 9.755, 6.826], [6.872, 4.093, 13.403], [9.519, 5.755, 8.72], [6.605, 8.215, 6.674], [3.15, 3.108, 7.191], [6.627, 10.364, 8.241], [1.504, 2.949, 9.12], [10.481, 7.232, 6.829], [4.659, 0.436, 21.642], [3.032, -0.412, 16.043], [1.157, 7.157, 23.032], [1.154, 8.41, 21.448], [6.404, 7.122, 19.564], [6.406, 4.572, 21.931], [2.771, 5.778, 15.901], [1.159, 5.685, 21.644], [6.405, 3.197, 23.401], [8.153, 8.412, 21.449], [9.906, 4.574, 21.931], [4.659, 1.905, 23.033], [4.515, 6.822, 17.633], [1.188, 2.884, 19.297], [10.074, 0.166, 18.031], [8.3, 4.187, 17.818], [8.156, 5.688, 21.641], [8.179, 9.852, 17.903], [6.532, 1.794, 19.198], [1.16, 3.159, 21.452], [9.882, 7.053, 19.627], [6.362, 9.621, 19.766], [2.852, 5.54, 17.97], [1.155, 8.068, 19.352], [2.936, 0.224, 18.008], [2.908, 0.757, 23.459], [2.906, 3.198, 23.41], [9.921, 5.33, 15.999], [8.126, 3.048, 19.4], [9.902, 0.759, 23.459], [2.909, 6.009, 23.459], [9.974, 4.307, 19.797], [9.747, 1.821, 19.132], [8.2, 4.558, 15.06], [1.167, 4.104, 17.691], [6.406, 8.449, 23.407], [8.157, 0.44, 21.633], [4.657, 5.687, 21.64], [2.933, 9.532, 19.72], [9.904, 9.823, 21.932], [4.597, 2.866, 19.358], [6.405, 6.006, 23.458], [9.907, 6.008, 23.457], [4.663, 8.412, 21.446], [4.654, 3.16, 21.45], [2.906, 9.823, 21.931], [2.901, 6.972, 19.529], [2.891, 1.732, 19.572], [1.156, 0.435, 21.648], [4.668, 8.123, 19.35], [4.658, 7.156, 23.031], [9.977, 9.561, 19.781], [2.907, 8.45, 23.4], [8.157, 1.907, 23.028], [6.307, 0.236, 17.903], [6.364, 4.254, 19.801], [8.157, 3.164, 21.446], [6.411, 0.756, 23.456], [8.156, 7.157, 23.032], [9.905, 3.2, 23.403], [6.409, 9.82, 21.931], [2.862, 4.265, 19.739], [4.536, 1.51, 17.676], [9.845, 5.619, 18.1], [8.133, 8.225, 19.303], [10.04, 0.352, 15.983], [1.157, 1.908, 23.036], [4.594, 3.009, 14.424], [2.908, 4.57, 21.936], [9.902, 8.45, 23.404], [1.097, 6.695, 17.762], [6.794, 1.511, 16.369], [4.755, 9.397, 17.735], [5.322, 2.913, 16.209], [1.156, 9.408, 17.773], [4.505, 4.105, 17.759], [5.734, 1.957, 12.333], [8.272, 0.782, 15.096], [0.182, 6.482, 12.865], [6.298, 6.228, 12.616], [1.033, 6.208, 15.048], [1.868, 1.612, 14.493], [8.246, 6.882, 17.747], [1.281, 1.492, 17.637], [6.405, 5.588, 17.967], [1.275, -0.566, 15.254], [7.216, 9.525, 15.179], [4.729, 4.462, 12.152], [1.722, 8.053, 14.971], [3.809, 7.933, 15.778], [8.927, 0.655, 13.253], [0.591, 2.923, 15.687]]}, "run_times": ["melt and quench of 2 cells with the learned potential PET-MAD, 64 runs (164 atoms): 2,066 to 5,312 s each on 4 vCPUs (AMD EPYC, Intel Xeon).", "r²SCAN relaxation, 128 runs (164 atoms): 88 to 698 s each on 16 vCPUs (AMD EPYC, Intel Xeon).", "HSE06 single point, 4 runs (164 atoms): 453 to 908 s each on 16 vCPUs (AMD EPYC, Intel Xeon)."]}